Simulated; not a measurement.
{"formula": "Sr3CaMg3", "space_group": "Cmmm", "property": "optical response and colour of a metal", "method": {"name": "r²SCAN", "program": "dft", "known_error": "In our tests on 21 metals, its reflectance near 633 nm missed the measured one by 4 percentage points in the median, but by 19 to 28 in copper, TiN and AuAl₂, and in an earlier test by 38 in VN."}, "notes": ["The spectrum is that of independent particles, without local fields or spin–orbit coupling. The free electrons' damping isn't calculated, but taken as 0.1 eV. The transitions between bands are smeared by 0.1 eV, and their lifetimes, which would smooth peaks and dips, are left out.", "A reflectance is a flat surface's at normal incidence, and the colour is that of its mirror reflection in daylight. They and ε are means over polarisations. The film is free-standing and has that mean ε, and the sunlight is AM1.5G. The sphere is far smaller than the wavelength, and a value for a range is a mean over photon energy.", "The lowest plasmon is taken as the first energy at which ε₁ rises through zero with an ε₂ under 2, or under 5 if that zero is sharp. The strongest peak of energy loss can lie far higher. Over 8 eV ε₁ often grazes zero, so the plasmon can be many eV wide, and another zero could have counted. Its energy hasn't been tested against measurement."], "structure": {"cell": {"a": 11.103, "b": 12.29, "c": 8.11}, "sites": [["Sr", "4g", 0.2722, 0, 0], ["Sr", "4h", 0.2853, 0, 0.5], ["Sr", "4i", 0, 0.2302, 0], ["Ca", "4j", 0, 0.2275, 0.5], ["Mg", "4k", 0, 0, 0.2669], ["Mg", "8m", 0.25, 0.25, 0.2654]], "relaxed_in": "r²SCAN", "starting_structure": "a calculated one from the Alexandria database"}, "values": {"unscreened_plasma_energy_of_free_electrons_eV": 3.48, "polarisation_of_plasmon_and_onset": "none, as they are those of the mean ε", "lowest_plasmon_eV": 8.76, "interband_onset_eV": null, "reflectance_percent": {"450 nm": 52, "550 nm": 55, "633 nm": 64, "650 nm": 65}, "permittivity_at_633_nm": {"ε1": -6.6, "ε2": 6.2}, "interband_ε2": {"0.5 eV": 71, "0.75 eV": 30, "1 eV": 19, "1.25 eV": 11, "1.5 eV": 8.9, "2 eV": 5.8, "3 eV": 4.9, "5 eV": 1.4}, "plasmonic_quality_−ε1/ε2_at_633_nm": 1.1, "colour_CIELAB": {"L*": 80, "a*": 5, "b*": 5, "C*": 7}, "sunlight_absorbed_by_an_opaque_piece_percent": 32, "daylight_through_a_10_nm_film_percent": 53, "width_of_hyperbolic_range_eV": 0.0, "absorption_of_a_small_sphere_in_water_um2_per_um3": {"400 to 700 nm": 45, "700 to 1350 nm": 7.1}, "mean_interband_ε2_from_800_to_2500_nm": 24}, "ground_state": {"method": "r²SCAN", "program": "dft", "energy_above_hull_meV_per_atom": 93, "magnetic_order": "none"}, "notes_on_the_results": {"notes": ["The free electrons' plasma energy is 3.48 eV (3.5 along a, 3.4 along b and 3.5 along c). With the transitions between bands, the lowest plasmon lies at 8.76 eV, where the mean ε₁ rises through zero and ε₂, with the free electrons' part, is 0.27.", "Up to 8 eV, the mean ε₂ of the transitions between bands has a local peak of 1.8 at 5.4 eV. It is already over 1 at 0.3 eV, the lowest energy that is looked at, so no onset is given. A clear window, in which it stays under 1 just above the plasmon, is looked for only where the plasmon lies under 5 eV.", "At 633 nm, depending on the polarisation, it reflects 64% along a, 62% along b and 65% along c, a contrast of 3 points.", "Between 0.5 and 5 eV, a small sphere of it in water absorbs with its most prominent peak at 4.08 eV, where its cross-section for each volume is 167 μm² per μm³ and ε is −2.5 + 2.0i. The sphere's plasmon needs ε₁ near −3.5 and a small ε₂."]}, "run_times": {"this_property": ["r²SCAN single point with independent-particle optics (14 atoms, 120 k-points, 60-point k-mesh for the optics, 257 bands, k·p interpolation between the k-points): 2.1 min on 4 vCPUs (Intel Xeon)."]}}